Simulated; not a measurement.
{"fragment": "AlH3F", "formula": "AlH3F", "face": "Rh(111)", "about": "Part of a network of reactions for the thermal atomic layer deposition of Rh on itself. The slab was cut from the crystal at rev-vdW-DF2's lattice (a = 3.811 Å), and is 6.6 Å thick, with its lowest 50% of atoms held. In rev-vdW-DF2's tests of this slab with Cl, CO and an adatom, a finer k-mesh than the energies' moved an energy of adsorption by up to 0.01 eV (0.6%), a wider cell (where the site was the same) by 0.04 eV (2.1%), and more held layers by 0.06 eV (3.0%), where the percentages are of those energies' mean size. The clean slab has no moment in rev-vdW-DF2, but r²SCAN+rVV10 has a magnetic state that is 3 meV an atom lower, which isn't used.", "method": "Plane-wave PAW DFT. rev-vdW-DF2 made the structures and vibrations, from starts that learned potentials proposed, and r²SCAN+rVV10, optB88-vdW and RPBE are single points on those structures. optB88-vdW is close kin to rev-vdW-DF2, so their agreement shows little, and RPBE has no dispersion, so it binds large fragments too weakly. A star marks what is adsorbed. Each fragment is alone in its cell on a clean face, where a film that grows is crowded and rough. Energies are electronic, with no zero-point energy unless they say so. The slab is Rh64, with its lowest 32 atoms held, in a cell of 1.01 nm² by 22.5 Å, with a dipole correction. Its k-mesh is 2×2 shifted for structures and 3×3 shifted for energies, which are extrapolated from a Gaussian smearing of 0.2 eV. Each energy had a search for lower electronic states. rev-vdW-DF2's also tested for a magnet, and the other methods have spin only where it found one. Free molecules and solids were relaxed in rev-vdW-DF2 too, in cells and meshes of their own, and each method has one cutoff for them and the slab. Atoms count as bonded within 1.22 times the sum of their covalent radii plus 0.1 Å, and hollows of different stacking aren't told apart. Wavenumbers are with the slab held still, so by the reduced mass the stretch of a bond to one of its atoms is too low, by up to about half where that atom is much the lighter.", "search": "The learned potential PET-MAD relaxed 40 starts, which were made by docking it at random sites. Another learned potential relaxed 96 more starts. DFT relaxed 3 of the proposed structures.", "known_errors": ["Against 9 binding energies of H, O and small molecules on Ru, Rh and Ir, derived from measurements, the mean absolute error was 0.33 eV (29% of the mean size) in rev-vdW-DF2, 0.49 (43%) in r²SCAN+rVV10, 0.33 (29%) in optB88-vdW and 0.29 (25%) in RPBE. In rev-vdW-DF2, all of them were too strong. RPBE's error is mostly that of NH₃ and two alkanes, which it binds too weakly or not at all. In rev-vdW-DF2, 7 differences between them of over 0.2 eV (0.61 on average) were 25% off, and 100% had the right sign. So rev-vdW-DF2 missed our pass mark (0.2 eV and 25%, with differences under 50% off and 85% right in sign). Trends between faces are barely tested. No measured case had a halogen, a precursor or a large ligand, or was on Mo or a compound.", "In all 26 whole reactions that were checked against tabulated enthalpies (of metal halides, carbonyls and RuO₄), all four methods put the way from the gaseous precursor to the film too far uphill, by a mean 1.6 to 1.9 eV a molecule (47% to 57% of the mean size). Their spread doesn't show this error, and how it's shared among the steps is unknown.", "A random 75 early fragments were searched again, about three times as hard and from another seed. In rev-vdW-DF2 that found a state over 0.1 eV lower (3% of a mean formation energy) in 6 of them, by at most 0.8 eV. The larger ones among them had had about 50 to 65 starts on PET-MAD, where later ones have 112."], "first_starts_that_became_something_else_on_PET-MAD": {"AlF* + 3 H*": 28, "AlHF* + 2 H*": 12}, "formation_energy_eV": {"reaction": "Al(solid) + HF(g) + H2(g) → AlH3F*", "rev-vdW-DF2": -4.46, "r²SCAN+rVV10": -5.04, "optB88-vdW": -4.51, "RPBE": -3.69, "range": "1.35 eV, 31% of their mean size (0.58 eV without RPBE)", "signs": "agree"}, "in_rev-vdW-DF2": {"bonded": "Al to 3 Rh; H to 1 Rh (×3)", "bonds_to_the_slab_Å": {"Al1–Rh(s)": [2.45, 2.45, 2.45], "H3–Rh(s)": [1.61], "H4–Rh(s)": [1.61], "H5–Rh(s)": [1.61]}, "own_bonds_Å": {"Al1–F2": 1.66, "Al1–H3": 2.01, "Al1–H4": 2.01, "Al1–H5": 2.0}, "bader_charge_e": 0.72, "bader_charges_e": {"Al1": 2.27, "F2": -0.86, "H3": -0.23, "H4": -0.23, "H5": -0.23}, "work_function_eV": {"clean": 5.43, "with_it": 5.81}, "d_band_centre_of_the_bonded_atoms_when_clean_eV": -1.77, "largest_move_of_a_slab_atom_Å": 0.13, "wavenumbers_cm-1": "86 87 214 215 250 262 266 274 572 597 602 834 1837 1839 1847", "poses_and_their_eV_above_it_on_the_structures_mesh": [["Al to 3 Rh; H to 1 Rh (×3)", 0.0], ["Al to 3 Rh; H to 1 Rh (×3)", 0.05], ["Al to 3 Rh; F to 1 Rh; H to 1 Rh (×2)", 1.15]], "structure_Å": "Al1 0.00 0.00 1.94; F2 0.00 0.00 3.60; H3 -0.04 1.99 1.68; H4 -1.74 -0.96 1.68; H5 1.72 -0.99 1.68; Rh(s) -1.41 -0.81 0.11; Rh(s) 1.41 -0.82 0.11; Rh(s) -0.01 1.62 0.10"}, "run_times": ["a search for a fragment's poses with the learned potential PET-MAD (69 atoms): 186 s on 16 vCPUs (Intel Xeon).", "relaxations with a learned potential, and not DFT (69 atoms): 25 s on one shared H100.", "rev-vdW-DF2 relaxation of a slab, 4 runs (64 to 69 atoms): 27 to 214 s each on 16 vCPUs (AMD EPYC, Intel Xeon).", "rev-vdW-DF2 single point on a slab, with a search for lower electronic states, 3 runs (64 to 69 atoms): 21 to 291 s each on 16 vCPUs (AMD EPYC).", "r²SCAN+rVV10 single point on a slab, with a search for lower electronic states, 2 runs (64 to 69 atoms): 103 to 185 s each on 16 vCPUs (AMD EPYC).", "optB88-vdW single point on a slab, with a search for lower electronic states, 2 runs (64 to 69 atoms): 43 to 68 s each on 16 vCPUs (AMD EPYC).", "RPBE single point on a slab, with a search for lower electronic states, 2 runs (64 to 69 atoms): 26 to 46 s each on 16 vCPUs (AMD EPYC, Intel Xeon).", "rev-vdW-DF2 force constants of an adsorbate by finite differences in the DFT code (69 atoms): 480 s on 16 vCPUs (Intel Xeon)."]}